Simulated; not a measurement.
{"formula": "AgB4O6F", "space_group": "C2", "property": "Pockels effect", "method": {"name": "r²SCAN perturbation theory for χ⁽²⁾, the Raman tensors, the Born charges and the vibrations at Γ, in a clamped cell at 0 K and at low optical frequency", "program": "The DFT code, with our own scripts for combining those by Veithen, Gonze and Ghosez's formula", "known_error": "In our tests on ten bulk crystals with gaps over 1.5 eV in r²SCAN, a main entry was typically 16% from the measured one and 0.6 to 1.3 times it, but three or four times off against films of AlN and GaN, and other entries were rougher."}, "notes": ["r is in Voigt's notation, with x along a, y along b and z normal to both. Symmetry gives the entries that aren't listed, and all change sign in the inverted crystal.", "Each largest value is over all polarisations of the light and directions of the field. The field's sense, which isn't given, is the one that makes r positive, and its parts' signs follow that.", "A field E changes the refractive index n by −n³rE/2.", "The electrons' and the ions' parts are given for the six largest entries only.", "The remaining notes are on the crystal's structure and ground state.", "r²SCAN puts Cu's and Ag's filled d levels too high, so such a compound's gap is typically 0.8 to 1.5 eV too narrow, and can close."], "structure": {"cell": {"a": 11.402, "b": 6.558, "c": 7.847, "beta": 109.31}, "sites": [["Ag", "4c", 0.1473, 0, 0.2229], ["B", "4c", 0.0604, 0.3124, 0.8246], ["B", "4c", 0.0968, 0.6654, 0.7868], ["B", "4c", 0.12, 0.5416, 0.2919], ["B", "4c", 0.1935, 0.0142, 0.8103], ["O", "4c", 0.0259, 0.7049, 0.2621], ["O", "4c", 0.0622, 0.3484, 0.2103], ["O", "4c", 0.0995, 0.1132, 0.8526], ["O", "4c", 0.1419, 0.468, 0.8283], ["O", "4c", 0.1873, 0.8058, 0.7982], ["O", "4c", 0.2127, 0.617, 0.2182], ["F", "4c", 0.1742, 0.5094, 0.4796]], "relaxed_in": "r²SCAN", "starting_structure": "a guess, made by putting other elements into another crystal's structure, and relaxing or resizing it with learned potentials"}, "values": {"largest_r_pm_per_V": 1.38, "largest_n3r_pm_per_V": 6.02, "largest_n3r_over_the_permittivity_along_the_field_pm_per_V": 1.14, "of_the_largest_r": {"light_polarised": "at θ = 83° from z and φ = 123° from x", "field": "at θ = 72° from z and φ = −153° from x", "electrons_part_pm_per_V": 0.71, "ions_part_pm_per_V": 0.67, "clamped_permittivity_along_the_field": 5.28, "vibrations_that_give_most": [{"frequency_cm-1": 57, "part_pm_per_V": 0.13, "kinetic_energy": "52% on Ag, 30% on O and 11% on B"}, {"frequency_cm-1": 79, "part_pm_per_V": 0.13, "kinetic_energy": "45% on F and 41% on O"}]}, "r_pm_per_V": {"r22": 1.31, "r61": -1.26, "r12": -0.9, "r43": -0.47, "r63": 0.38, "r52": 0.24, "r41": 0.15, "r32": -0.08}, "electrons_parts_pm_per_V": {"r22": 0.69, "r61": -0.73, "r12": -0.74, "r43": 0.05, "r63": 0.1, "r52": 0.13}, "ions_parts_pm_per_V": {"r22": 0.62, "r61": -0.53, "r12": -0.16, "r43": -0.52, "r63": 0.28, "r52": 0.11}, "refractive_indices_for_light_polarised": {"at θ = 4° from z and φ = 180° from x": 1.475, "at θ = 86° from z and φ = 0° from x": 1.635, "along b": 1.636}}, "ground_state": {"method": "r²SCAN", "program": "dft", "energy_above_hull_meV_per_atom": 1, "magnetic_order": "none"}, "notes_on_the_results": {"notes": ["The electrons' response keeps r²SCAN's own gap, which is about 4.0 eV on its k-mesh, though a mesh can miss the band edges. The cell is clamped, as above its acoustic resonances, so the part that a piezoelectric strain adds is left out.", "The product n³r is largest for about the same light and field as r.", "The ratio of n³r to the clamped permittivity along the field is largest for about the same light and field as r."]}, "run_times": {"this_property": ["r²SCAN DFPT Raman tensors and χ⁽²⁾ with their ground state (24 atoms, 18 k-points, 48-point k-mesh for the density and further k-points of its own for the field's response): 1.9 min on 16 vCPUs (Intel Xeon).", "r²SCAN DFPT Γ-point phonons, permittivity and Born charges with their ground state (24 atoms, 30 k-points, further k-points of its own for the field's response): 52 s on 16 vCPUs (AMD EPYC).", "Together these used 45 vCPU-minutes."]}}